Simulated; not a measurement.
{"series": "ZrO2 with 4 La on cation sites and 2 anion vacancies, in a cell of 32 formula units, as a (001) film", "what_changes": "the strain", "about": "These values are gathered from the members' own records, and the series may have further members that aren't given here. A pair of members is compared in the methods that have both. The methods disagree on it if two put it in opposite orders, each by more than any stated margin, and it's otherwise too close to tell if one is within that margin. Signs are counted likewise. A percentage is null where the mean size is within the margin. Agreement between methods doesn't show that they're right.", "quantities": [{"quantity": "the monoclinic (P2₁/c) phase's energy over that of the polar phase in the film's named orientation, in meV per formula unit", "methods_and_checks": ["DFT, from structures that the learned potential PET-MAD proposed. Each semilocal functional has its own relaxations, and any other method is a single point on those of r²SCAN+rVV10. A film is a bulk cell, strained from its own composition's stress-free polar phase. This phase takes its lowest orientation on that plane in r²SCAN+rVV10, while the polar one that it's set against isn't turned. The other methods mostly keep that orientation, which needn't be their lowest. The nearest checks against measurements follow, for r²SCAN+rVV10. The tetragonal phase's energy over the monoclinic's at 0 K, against the heats of that change in hot HfO2 and ZrO2: 28% too high on 2 values (mark 30%); the change is 98% off. This missed our marks. Whether the dopants with which one lab found a high remanent polarisation (Y, La, Sr, Ba, Nd, Sm and Er) favour polar over monoclinic HfO2, at 6.25%, more than those with a low one (Al, Ga, In, Mg, Co and Ni): 42 of 42 pairs go the right way. This met our marks. The order within either group wasn't tested. Which way HfO2's phases move with more Y, Sr, Ba, Mg or Ce, against experiment: 5 of 6 go the right way. This met our marks. The wrong one is Mg's."], "members": [{"member": "-2%", "note": "No value, as the polar phase relaxed to a structure nearer to the tetragonal phase."}, {"member": "0%", "note": "The polar phase isn't kept in LDA. Its own record lists a doubt. The cell that is listed as the polar phase is strongly distorted, and lies 39% of the way to the tetragonal phase.", "r²SCAN+rVV10": 11.8, "r²SCAN": -2.9, "PBEsol": -0.5, "HSE06": -13.8}, {"member": "2%", "note": "Its own record lists a doubt. The cell that is listed as the polar phase is strongly distorted, and lies 42% of the way to the tetragonal phase.", "r²SCAN+rVV10": -23.0, "r²SCAN": -37.1, "PBEsol": -35.4, "LDA": -18.0, "HSE06": -50.6}], "agreement": {"margin": 2.0, "all methods": {"on_each_member's_sign": {"agree": 1, "disagree": 1}, "on_each_pair's_order": {"agree": 1, "disagree": 0}}, "r²SCAN against r²SCAN+rVV10": {"on_each_member's_sign": {"agree": 1, "disagree": 1}, "on_each_pair's_order": {"agree": 1, "disagree": 0}, "mean_difference": -14.4, "mean_absolute_difference_as_percent_of_the_mean_size": 82.8, "mean_absolute_difference_in_changes_between_members_as_percent_of_their_mean_size": 1.7}, "PBEsol against r²SCAN+rVV10": {"on_each_member's_sign": {"agree": 1, "disagree": 0, "too_close_to_tell": 1}, "on_each_pair's_order": {"agree": 1, "disagree": 0}, "mean_difference": -12.3, "mean_absolute_difference_as_percent_of_the_mean_size": 71.0, "mean_absolute_difference_in_changes_between_members_as_percent_of_their_mean_size": 0.3}, "HSE06 against r²SCAN+rVV10": {"on_each_member's_sign": {"agree": 1, "disagree": 1}, "on_each_pair's_order": {"agree": 1, "disagree": 0}, "mean_difference": -26.6, "mean_absolute_difference_as_percent_of_the_mean_size": 152.9, "mean_absolute_difference_in_changes_between_members_as_percent_of_their_mean_size": 5.7}}}, {"quantity": "the tetragonal (P4₂/nmc) phase's energy over that of the polar phase in the film's named orientation, in meV per formula unit", "methods_and_checks": ["DFT, from structures that the learned potential PET-MAD proposed. Each semilocal functional has its own relaxations, and any other method is a single point on those of r²SCAN+rVV10. A film is a bulk cell, strained from its own composition's stress-free polar phase. This phase takes its lowest orientation on that plane in r²SCAN+rVV10, while the polar one that it's set against isn't turned. The other methods mostly keep that orientation, which needn't be their lowest. The nearest checks against measurements follow, for r²SCAN+rVV10. The tetragonal phase's energy over the monoclinic's at 0 K, against the heats of that change in hot HfO2 and ZrO2: 28% too high on 2 values (mark 30%); the change is 98% off. This missed our marks. Whether the dopants with which one lab found a high remanent polarisation (Y, La, Sr, Ba, Nd, Sm and Er) favour polar over monoclinic HfO2, at 6.25%, more than those with a low one (Al, Ga, In, Mg, Co and Ni): 42 of 42 pairs go the right way. This met our marks. The order within either group wasn't tested. Which way HfO2's phases move with more Y, Sr, Ba, Mg or Ce, against experiment: 5 of 6 go the right way. This met our marks. The wrong one is Mg's."], "members": [{"member": "-2%", "note": "No value, as the polar phase relaxed to a structure nearer to the tetragonal phase."}, {"member": "0%", "note": "The polar phase isn't kept in LDA. Its own record lists a doubt. The cell that is listed as the polar phase is strongly distorted, and lies 39% of the way to the tetragonal phase. Of the Hf and Zr that could have eight bonds in the tetragonal cell, fewer keep them in r²SCAN (24%) than in r²SCAN+rVV10 (76%). So that cell has distorted there, and part of the difference between the functionals is one of structure.", "r²SCAN+rVV10": -27.7, "PBEsol": -26.6, "HSE06": -21.1}, {"member": "2%", "note": "Its own record lists a doubt. The cell that is listed as the polar phase is strongly distorted, and lies 42% of the way to the tetragonal phase. The cell that is listed as tetragonal is so only on average. It has distorted with the cell's own period, and only 29% of the Hf and Zr that could have eight bonds keep them. An undistorted tetragonal phase would lie higher.", "r²SCAN+rVV10": -31.2, "r²SCAN": -28.8, "PBEsol": -28.9, "LDA": -33.3, "HSE06": -28.2}]}, {"quantity": "the best-oriented polar phase's energy over that of the polar phase in the film's named orientation, in meV per formula unit", "methods_and_checks": ["DFT, from structures that the learned potential PET-MAD proposed. Each semilocal functional has its own relaxations, and any other method is a single point on those of r²SCAN+rVV10. A film is a bulk cell, strained from its own composition's stress-free polar phase. This phase takes its lowest orientation on that plane in r²SCAN+rVV10, while the polar one that it's set against isn't turned. The other methods mostly keep that orientation, which needn't be their lowest. The nearest checks against measurements follow, for r²SCAN+rVV10. The tetragonal phase's energy over the monoclinic's at 0 K, against the heats of that change in hot HfO2 and ZrO2: 28% too high on 2 values (mark 30%); the change is 98% off. This missed our marks. Whether the dopants with which one lab found a high remanent polarisation (Y, La, Sr, Ba, Nd, Sm and Er) favour polar over monoclinic HfO2, at 6.25%, more than those with a low one (Al, Ga, In, Mg, Co and Ni): 42 of 42 pairs go the right way. This met our marks. The order within either group wasn't tested. Which way HfO2's phases move with more Y, Sr, Ba, Mg or Ce, against experiment: 5 of 6 go the right way. This met our marks. The wrong one is Mg's."], "members": [{"member": "-2%", "note": "No value, as the polar phase relaxed to a structure nearer to the tetragonal phase."}, {"member": "0%", "note": "The polar phase isn't kept in LDA. Its own record lists a doubt. The cell that is listed as the polar phase is strongly distorted, and lies 39% of the way to the tetragonal phase. The cell that is listed as the best-oriented polar phase is strongly distorted, and lies 39% of the way to the tetragonal phase. In LDA, the best-oriented polar phase relaxed to a structure nearer to the tetragonal phase.", "r²SCAN+rVV10": 0.0, "r²SCAN": 0.0, "PBEsol": 0.0, "HSE06": 0.0}, {"member": "2%", "note": "Its own record lists a doubt. The cell that is listed as the polar phase is strongly distorted, and lies 42% of the way to the tetragonal phase. The cell that is listed as the best-oriented polar phase is strongly distorted, and lies 37% of the way to the tetragonal phase.", "r²SCAN+rVV10": -16.0, "r²SCAN": -15.8, "PBEsol": -14.9, "LDA": -14.9, "HSE06": -16.7}], "agreement": {"margin": 2.0, "all methods": {"on_each_member's_sign": {"agree": 1, "disagree": 0, "too_close_to_tell": 1}, "on_each_pair's_order": {"agree": 1, "disagree": 0}}, "r²SCAN against r²SCAN+rVV10": {"on_each_member's_sign": {"agree": 1, "disagree": 0, "too_close_to_tell": 1}, "on_each_pair's_order": {"agree": 1, "disagree": 0}, "mean_difference": 0.1, "mean_absolute_difference_as_percent_of_the_mean_size": 1.2, "mean_absolute_difference_in_changes_between_members_as_percent_of_their_mean_size": 1.2}, "PBEsol against r²SCAN+rVV10": {"on_each_member's_sign": {"agree": 1, "disagree": 0, "too_close_to_tell": 1}, "on_each_pair's_order": {"agree": 1, "disagree": 0}, "mean_difference": 0.55, "mean_absolute_difference_as_percent_of_the_mean_size": 6.9, "mean_absolute_difference_in_changes_between_members_as_percent_of_their_mean_size": 6.9}, "HSE06 against r²SCAN+rVV10": {"on_each_member's_sign": {"agree": 1, "disagree": 0, "too_close_to_tell": 1}, "on_each_pair's_order": {"agree": 1, "disagree": 0}, "mean_difference": -0.35, "mean_absolute_difference_as_percent_of_the_mean_size": 4.4, "mean_absolute_difference_in_changes_between_members_as_percent_of_their_mean_size": 4.4}}}, {"quantity": "the polar phase's gap, in eV", "methods_and_checks": ["DFT, from structures that the learned potential PET-MAD proposed. Each semilocal functional has its own relaxations, and any other method is a single point on those of r²SCAN+rVV10. A film is a bulk cell, strained from its own composition's stress-free polar phase. The gap counts a defect's level. The nearest checks against measurements follow. The HSE06 gap, against a film of Hf0.5Zr0.5O2: 6% too high on 1 value (mark 10%). This met our marks."], "members": [{"member": "-2%", "note": "No value, as the polar phase relaxed to a structure nearer to the tetragonal phase."}, {"member": "0%", "note": "The polar phase isn't kept in LDA. Its own record lists a doubt. The cell that is listed as the polar phase is strongly distorted, and lies 39% of the way to the tetragonal phase.", "r²SCAN+rVV10": 4.04, "r²SCAN": 4.09, "PBEsol": 3.58, "HSE06": 5.16}, {"member": "2%", "note": "Its own record lists a doubt. The cell that is listed as the polar phase is strongly distorted, and lies 42% of the way to the tetragonal phase.", "r²SCAN+rVV10": 4.1, "r²SCAN": 4.17, "PBEsol": 3.64, "LDA": 3.58, "HSE06": 5.21}], "agreement": {"margin": 0.03, "all methods": {"on_each_member's_sign": {"agree": 2, "disagree": 0}, "on_each_pair's_order": {"agree": 1, "disagree": 0}}, "r²SCAN against r²SCAN+rVV10": {"on_each_member's_sign": {"agree": 2, "disagree": 0}, "on_each_pair's_order": {"agree": 1, "disagree": 0}, "mean_difference": 0.06, "mean_absolute_difference_as_percent_of_the_mean_size": 1.5, "mean_absolute_difference_in_changes_between_members_as_percent_of_their_mean_size": 33.3}, "PBEsol against r²SCAN+rVV10": {"on_each_member's_sign": {"agree": 2, "disagree": 0}, "on_each_pair's_order": {"agree": 1, "disagree": 0}, "mean_difference": -0.46, "mean_absolute_difference_as_percent_of_the_mean_size": 11.3, "mean_absolute_difference_in_changes_between_members_as_percent_of_their_mean_size": 0.0}, "HSE06 against r²SCAN+rVV10": {"on_each_member's_sign": {"agree": 2, "disagree": 0}, "on_each_pair's_order": {"agree": 1, "disagree": 0}, "mean_difference": 1.12, "mean_absolute_difference_as_percent_of_the_mean_size": 27.4, "mean_absolute_difference_in_changes_between_members_as_percent_of_their_mean_size": 16.7}}}]}